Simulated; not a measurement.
{"formula": "Fe3Co5", "space_group": "Fmmm", "property": "Bader charges", "method": {"name": "r²SCAN, with Bader's analysis of the density", "program": "our DFT code", "known_error": "In our tests on over 100 crystals, our DFT code's and VASP's mean charges of an element differed by 0.01 e in the median, and by about 0.3 e at most, in perchlorates, where our DFT code's match a calculation with all the electrons."}, "notes": ["Sites are numbered by element in the order of the structure's list, and are given only where an element's atoms differ by 0.05 e or more.", "A Bader charge is not an oxidation state: in a salt it's usually smaller, and in an alloy it also counts how the atoms share the space.", "Our own script averages the atoms' charges, and gives any maximum of the density on a bond between two like atoms of a non-metal or metalloid to those atoms.", "Electrons between the atoms, as in an electride, count as an atom's unless the density has a maximum there.", "The remaining notes are on the crystal's structure and ground state.", "r²SCAN puts the magnetic metals Cr, Fe and Co too low in energy beside many of their compounds, so one that has been made can seem unstable, most of all where that element is among its competing phases.", "r²SCAN can give a metal moments that are too large, or that the real one lacks, and can choose the wrong order."], "caution": "The crystal's structure or ground state is in some doubt; see the notes after the results.", "values": {"mean_charges_e": {"Fe": 0.18, "Co": -0.11}, "charges_of_unlike_sites_e": {"Fe1": 0.14, "Fe2": 0.2, "Co1": -0.13, "Co2": -0.13, "Co3": -0.07}, "mean_basin_volumes_Å3": {"Fe": 11.0, "Co": 11.5}}, "structure": {"cell": {"a": 5.651, "b": 7.989, "c": 8.003}, "sites": [["Fe", "4a", 0, 0, 0], ["Fe", "8d", 0.25, 0, 0.25], ["Co", "4b", 0, 0, 0.5], ["Co", "8c", 0, 0.25, 0.25], ["Co", "8e", 0.25, 0.25, 0]], "relaxed_in": "r²SCAN", "starting_structure": "a calculated one from the Alexandria database"}, "ground_state": {"method": "r²SCAN", "program": "our DFT code", "energy_above_hull_meV_per_atom": 53, "magnetic_order": "ferromagnetic"}, "notes_on_the_results": {"notes": ["The remaining notes are on the crystal's structure and ground state.", "Another structure of this formula, one from Alexandria in space group Cmmm, lies 39 meV per atom below the crystal."]}, "run_times": {"this_property": ["Our DFT code, r²SCAN single point with Bader charges (8 atoms, 10×10×10 k-mesh, spin-polarised): 41 s on 16 vCPUs (Intel Xeon)."]}}